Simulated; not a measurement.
{"formula": "Ca3Al2N4", "space_group": "C2/c", "property": "infrared spectrum", "method": {"name": "r²SCAN, from the harmonic vibrations at Γ and the Born charges", "program": "dft", "known_error": "In our tests of r²SCAN on 200 measured infrared and Raman lines of 41 crystals, half of the frequencies were within 1.6% and nine in ten within 7%, soft ones worst, but no intensity was compared with a measurement."}, "notes": ["By symmetry, the optical modes are 13Ag + 14Bg, seen in Raman spectra alone; and 12Au + 12Bu, seen in infrared spectra alone.", "The lines are at their harmonic, transverse frequencies. Stability away from Γ wasn't calculated. Intensities are areas, averaged over directions and for a mole of the formula as it's written. A relative one has the largest as 100, and is null where symmetry forbids the line. Brackets give the direction of the field that is absorbed. Only the main shares of the kinetic energy are given. A line with no motion named may still stretch bonds.", "The remaining notes are on the crystal's structure and ground state.", "The gap in r²SCAN is typically 20 to 30% too narrow, by our tests."], "caution": "Some of these results are doubtful; see the notes after them.", "structure": {"cell": {"a": 10.553, "b": 8.231, "c": 5.494, "beta": 92.14}, "sites": [["Ca", "4e", 0, 0.1012, 0.25], ["Ca", "8f", 0.1156, 0.3619, 0.5458], ["Al", "8f", 0.2048, 0.1187, 0.912], ["N", "8f", 0.1221, 0.319, 0.0194], ["N", "8f", 0.1632, 0.0734, 0.5816]], "relaxed_in": "r²SCAN", "starting_structure": "a measured one from the Crystallography Open Database"}, "values": {"infrared_active_lines": 24, "strongest_line_cm-1": 511, "its_intensity_km_per_mol": 1265, "total_intensity_km_per_mol": 9467, "highest_polar_longitudinal_frequency_cm-1": 791, "lines": [{"frequency_cm-1": 127, "symmetry": "Ag", "relative_intensity": null, "raman_active": true, "kinetic_energy": "Ca 97%"}, {"frequency_cm-1": 135, "symmetry": "Bu (⊥ b)", "relative_intensity": 25, "raman_active": false, "kinetic_energy": "Ca 79%"}, {"frequency_cm-1": 143, "symmetry": "Bg", "relative_intensity": null, "raman_active": true, "kinetic_energy": "Ca 94%"}, {"frequency_cm-1": 145, "symmetry": "Au (∥ b)", "relative_intensity": 0, "raman_active": false, "kinetic_energy": "Ca 96%"}, {"frequency_cm-1": 157, "symmetry": "Ag", "relative_intensity": null, "raman_active": true, "kinetic_energy": "Ca 72%, Al 17%"}, {"frequency_cm-1": 163, "symmetry": "Bu (⊥ b)", "relative_intensity": 14, "raman_active": false, "kinetic_energy": "Ca 81%"}, {"frequency_cm-1": 182, "symmetry": "Bg", "relative_intensity": null, "raman_active": true, "kinetic_energy": "Ca 94%"}, {"frequency_cm-1": 184, "symmetry": "Au (∥ b)", "relative_intensity": 3, "raman_active": false, "kinetic_energy": "Ca 85%"}, {"frequency_cm-1": 201, "symmetry": "Bu (⊥ b)", "relative_intensity": 21, "raman_active": false, "kinetic_energy": "Ca 75%"}, {"frequency_cm-1": 217, "symmetry": "Bg", "relative_intensity": null, "raman_active": true, "kinetic_energy": "Ca 85%"}, {"frequency_cm-1": 239, "symmetry": "Au (∥ b)", "relative_intensity": 0, "raman_active": false, "kinetic_energy": "Ca 71%, Al 20%"}, {"frequency_cm-1": 244, "symmetry": "Ag", "relative_intensity": null, "raman_active": true, "kinetic_energy": "Ca 40%, Al 33%, N 27%"}, {"frequency_cm-1": 244, "symmetry": "Bu (⊥ b)", "relative_intensity": 31, "raman_active": false, "kinetic_energy": "Ca 48%, N 36%, Al 16%"}, {"frequency_cm-1": 255, "symmetry": "Bg", "relative_intensity": null, "raman_active": true, "kinetic_energy": "Ca 82%"}, {"frequency_cm-1": 257, "symmetry": "Au (∥ b)", "relative_intensity": 61, "raman_active": false, "kinetic_energy": "Ca 49%, N 29%, Al 23%"}, {"frequency_cm-1": 261, "symmetry": "Ag", "relative_intensity": null, "raman_active": true, "kinetic_energy": "Ca 94%"}, {"frequency_cm-1": 271, "symmetry": "Bg", "relative_intensity": null, "raman_active": true, "kinetic_energy": "Ca 81%"}, {"frequency_cm-1": 274, "symmetry": "Bg", "relative_intensity": null, "raman_active": true, "kinetic_energy": "N 73%, Ca 27%"}, {"frequency_cm-1": 277, "symmetry": "Ag", "relative_intensity": null, "raman_active": true, "kinetic_energy": "Ca 41%, N 33%, Al 26%"}, {"frequency_cm-1": 286, "symmetry": "Au (∥ b)", "relative_intensity": 3, "raman_active": false, "kinetic_energy": "N 61%, Al 28%"}, {"frequency_cm-1": 313, "symmetry": "Bu (⊥ b)", "relative_intensity": 42, "raman_active": false, "kinetic_energy": "Ca 62%, N 33%"}, {"frequency_cm-1": 323, "symmetry": "Ag", "relative_intensity": null, "raman_active": true, "kinetic_energy": "N 53%, Ca 35%"}, {"frequency_cm-1": 325, "symmetry": "Bu (⊥ b)", "relative_intensity": 56, "raman_active": false, "kinetic_energy": "N 47%, Ca 36%, Al 16%"}, {"frequency_cm-1": 336, "symmetry": "Ag", "relative_intensity": null, "raman_active": true, "kinetic_energy": "N 72%, Al 16%"}, {"frequency_cm-1": 349, "symmetry": "Au (∥ b)", "relative_intensity": 16, "raman_active": false, "kinetic_energy": "N 45%, Al 30%, Ca 25%"}, {"frequency_cm-1": 354, "symmetry": "Bg", "relative_intensity": null, "raman_active": true, "kinetic_energy": "Al 50%, N 41%"}, {"frequency_cm-1": 387, "symmetry": "Bu (⊥ b)", "relative_intensity": 0, "raman_active": false, "kinetic_energy": "N 83%"}, {"frequency_cm-1": 388, "symmetry": "Au (∥ b)", "relative_intensity": 4, "raman_active": false, "kinetic_energy": "N 94%"}, {"frequency_cm-1": 405, "symmetry": "Bg", "relative_intensity": null, "raman_active": true, "kinetic_energy": "N 96%"}, {"frequency_cm-1": 421, "symmetry": "Bg", "relative_intensity": null, "raman_active": true, "kinetic_energy": "Al 54%, N 29%, Ca 17%"}, {"frequency_cm-1": 450, "symmetry": "Ag", "relative_intensity": null, "raman_active": true, "kinetic_energy": "Al 55%, N 40%"}, {"frequency_cm-1": 453, "symmetry": "Bu (⊥ b)", "relative_intensity": 21, "raman_active": false, "kinetic_energy": "N 62%, Al 34%"}, {"frequency_cm-1": 460, "symmetry": "Ag", "relative_intensity": null, "raman_active": true, "kinetic_energy": "N 63%, Al 36%"}, {"frequency_cm-1": 480, "symmetry": "Bg", "relative_intensity": null, "raman_active": true, "kinetic_energy": "N 72%, Al 27%", "motion": "stretches Al–N"}, {"frequency_cm-1": 487, "symmetry": "Bg", "relative_intensity": null, "raman_active": true, "kinetic_energy": "Al 70%, N 25%"}, {"frequency_cm-1": 495, "symmetry": "Bu (⊥ b)", "relative_intensity": 49, "raman_active": false, "kinetic_energy": "N 63%, Al 37%", "motion": "stretches Al–N"}, {"frequency_cm-1": 496, "symmetry": "Au (∥ b)", "relative_intensity": 4, "raman_active": false, "kinetic_energy": "N 64%, Al 32%"}, {"frequency_cm-1": 511, "symmetry": "Au (∥ b)", "relative_intensity": 100, "raman_active": false, "kinetic_energy": "N 57%, Al 41%", "motion": "stretches Al–N"}, {"frequency_cm-1": 524, "symmetry": "Ag", "relative_intensity": null, "raman_active": true, "kinetic_energy": "N 82%, Al 17%"}, {"frequency_cm-1": 559, "symmetry": "Au (∥ b)", "relative_intensity": 47, "raman_active": false, "kinetic_energy": "Al 52%, N 48%", "motion": "stretches Al–N"}, {"frequency_cm-1": 575, "symmetry": "Bu (⊥ b)", "relative_intensity": 78, "raman_active": false, "kinetic_energy": "N 48%, Al 48%", "motion": "stretches Al–N"}, {"frequency_cm-1": 579, "symmetry": "Bg", "relative_intensity": null, "raman_active": true, "kinetic_energy": "N 59%, Al 40%", "motion": "stretches Al–N"}, {"frequency_cm-1": 593, "symmetry": "Ag", "relative_intensity": null, "raman_active": true, "kinetic_energy": "N 58%, Al 41%"}, {"frequency_cm-1": 615, "symmetry": "Bu (⊥ b)", "relative_intensity": 54, "raman_active": false, "kinetic_energy": "N 65%, Al 31%", "motion": "stretches Al–N"}, {"frequency_cm-1": 622, "symmetry": "Bg", "relative_intensity": null, "raman_active": true, "kinetic_energy": "N 89%", "motion": "stretches Al–N"}, {"frequency_cm-1": 639, "symmetry": "Ag", "relative_intensity": null, "raman_active": true, "kinetic_energy": "N 77%, Al 22%", "motion": "stretches Al–N"}, {"frequency_cm-1": 640, "symmetry": "Au (∥ b)", "relative_intensity": 0, "raman_active": false, "kinetic_energy": "N 64%, Al 34%", "motion": "stretches Al–N"}, {"frequency_cm-1": 688, "symmetry": "Bu (⊥ b)", "relative_intensity": 88, "raman_active": false, "kinetic_energy": "N 81%, Al 19%", "motion": "stretches Al–N"}, {"frequency_cm-1": 694, "symmetry": "Ag", "relative_intensity": null, "raman_active": true, "kinetic_energy": "N 80%, Al 20%", "motion": "stretches Al–N"}, {"frequency_cm-1": 737, "symmetry": "Au (∥ b)", "relative_intensity": 30, "raman_active": false, "kinetic_energy": "N 95%", "motion": "stretches Al–N"}, {"frequency_cm-1": 760, "symmetry": "Bg", "relative_intensity": null, "raman_active": true, "kinetic_energy": "N 82%, Al 18%", "motion": "stretches Al–N"}]}, "ground_state": {"method": "r²SCAN", "program": "dft", "energy_above_hull_meV_per_atom": 0, "magnetic_order": "none"}, "notes_on_the_results": {"notes": ["The second strongest line, at 688 cm⁻¹, is 88% as strong as the strongest, so a small error could make them change places.", "The Born charges, as means over directions and each element's atoms, are 2.34 for Ca, 2.28 for Al and −2.90 for N."]}, "run_times": {"this_property": ["r²SCAN DFPT Γ-point phonons, permittivity and Born charges with their ground state (18 atoms, 72 k-points, 288-point k-mesh for the field's response in a reduced basis): 8.0 min on 16 vCPUs (AMD EPYC)."]}}